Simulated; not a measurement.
{"formula": "BaIrSb2", "space_group": "Cmcm", "property": "optical response and colour of a metal", "method": {"name": "r²SCAN+rVV10", "program": "dft", "known_error": "In our tests on 21 metals, its reflectance near 633 nm missed the measured one by 4 percentage points in the median, but by 19 to 28 in copper, TiN and AuAl₂, and in an earlier test by 38 in VN."}, "notes": ["The spectrum is that of independent particles, without local fields or spin–orbit coupling. The free electrons' damping isn't calculated, but taken as 0.1 eV. The transitions between bands are smeared by 0.1 eV, and their lifetimes, which would smooth peaks and dips, are left out.", "A reflectance is a flat surface's at normal incidence, and the colour is that of its mirror reflection in daylight. They and ε are means over polarisations. The film is free-standing and has that mean ε, and the sunlight is AM1.5G. The sphere is far smaller than the wavelength, and a value for a range is a mean over photon energy.", "The lowest plasmon is taken as the first energy at which ε₁ rises through zero with an ε₂ under 2, or under 5 if that zero is sharp. The strongest peak of energy loss can lie far higher. Over 8 eV ε₁ often grazes zero, so the plasmon can be many eV wide, and another zero could have counted. Its energy hasn't been tested against measurement."], "structure": {"cell": {"a": 4.841, "b": 18.504, "c": 4.83}, "sites": [["Ba", "4c", 0, 0.1071, 0.25], ["Ir", "4c", 0, 0.3112, 0.25], ["Sb", "4c", 0, 0.4516, 0.25], ["Sb", "4c", 0, 0.7503, 0.25]], "relaxed_in": "r²SCAN+rVV10", "starting_structure": "a calculated one from the Open Quantum Materials Database"}, "values": {"unscreened_plasma_energy_of_free_electrons_eV": 3.53, "least_unscreened_plasma_energy_over_polarisations_eV": 2.72, "polarisation_of_plasmon_and_onset": "along a", "lowest_plasmon_eV": 12.42, "interband_onset_eV": null, "reflectance_percent": {"450 nm": 44, "550 nm": 44, "633 nm": 42, "650 nm": 42}, "permittivity_at_633_nm": {"ε1": 2.4, "ε2": 13}, "interband_ε2": {"0.5 eV": 39, "0.75 eV": 34, "1 eV": 26, "1.25 eV": 17, "1.5 eV": 15, "2 eV": 13, "3 eV": 8.9, "5 eV": 8.0}, "colour_CIELAB": {"L*": 72, "a*": 0, "b*": 0, "C*": 0}, "sunlight_absorbed_by_an_opaque_piece_percent": 49, "daylight_through_a_10_nm_film_percent": 33, "width_of_hyperbolic_range_eV": 0.0, "absorption_of_a_small_sphere_in_water_um2_per_um3": {"400 to 700 nm": 18, "700 to 1350 nm": 9.4}, "mean_interband_ε2_from_800_to_2500_nm": 26}, "ground_state": {"method": "r²SCAN+rVV10", "program": "dft", "energy_above_hull_meV_per_atom": 0, "magnetic_order": "none"}, "notes_on_the_results": {"notes": ["The free electrons' plasma energy is 3.53 eV (4.5 along a, 2.7 along b and 3.1 along c). The plasmon is given for light polarised along a, where the crystal conducts best. That polarisation's ε₁ first rises through zero at 1.68 eV, but with an ε₂ of 6.8 that is too damped to count as a plasmon. The lowest zero that is sharp, or has little loss, is the plasmon at 12.42 eV.", "Up to 8 eV, the mean ε₂ of the transitions between bands has a local peak of 9.3 at 5.6 eV. For light polarised along a, the ε₂ of the transitions between bands is already over 1 at 0.3 eV, the lowest energy that is looked at, so no onset is given. A clear window, in which it stays under 1 just above the plasmon, is looked for only where the plasmon lies under 5 eV.", "At 633 nm, by axis, ε is 2.5 + 7.8i along a, 0.16 + 19i along b and 4.6 + 12i along c. Depending on the polarisation, it reflects 33% along a, 53% along b and 41% along c, a contrast of 20 points.", "The absorption of a small sphere of it in water has no strong, clear peak between 0.5 and 5 eV, but rises to 47 μm² per μm³ by 5 eV. The sphere's plasmon needs ε₁ near −3.5 and a small ε₂.", "From 2.21 eV to 3.69 eV, ε₁ is negative for one polarisation and positive for another, and that is the widest of several such stretches. But to count as hyperbolic it has to be larger in size than ε₂ in both, and no such range is 0.05 eV wide. Within that stretch it comes nearest at 3.12 eV, where ε is 4.2 + 5.6i along a, −4.2 + 9.2i along b and 0.12 + 8.7i along c."]}, "run_times": {"this_property": ["r²SCAN+rVV10 single point with independent-particle optics (8 atoms, 270 k-points, 80 empty bands): 44 min on 4 vCPUs (AMD EPYC)."]}}